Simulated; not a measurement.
{"formula": "Ta7Ru6B8", "space_group": "P6/m", "property": "barrier to an atom's migration", "of": {"atom": "B", "mechanism": "interstitial", "path": "the easiest that leads in all three directions"}, "method": {"name": "r²SCAN in a supercell, on paths from nudged elastic bands in the learned potential PET-MAD", "program": "The DFT code, with UPET 0.3.1 and ASE 3.30 for the paths", "known_error": ""}, "notes": ["The barrier is the least energy, above the lowest form of one isolated interstitial, at which the hops that were found join into one network in three directions. The energy to make the interstitial, its binding to other defects, and zero-point motion are left out.", "The supercell has 63 atoms and repeats every 9.3 Å, with the crystal's lattice held. The interstitial is neutral, since the crystal is a metal.", "The potential's own figures and the hops' lengths come from structures that the learned potential PET-MAD relaxed and DFT didn't. The potential was trained on r²SCAN.", "Within one search, any second potential only recalculates the energies, with no atom moved, and its figures aren't given here.", "The search follows a limited number of forms and hops, and can miss a lower path.", "Fixed settings of the search for hops, unless a run says otherwise: BFGS relaxes the defect's forms to 0.015 eV/Å or for 150 steps, whichever comes first. Each hop is first relaxed halfway along, in up to 5 of the roomiest ways past the atoms in between. Only hops that may bear on a barrier, and a few more, get a band, by one of those ways. Another way gets one only if its middle lies below that band's top, so a lower way can be missed. A band starts with 5 to 9 images between its ends, and has springs of 1 eV/Å² and the improved tangent. FIRE moves it to 0.3 eV/Å or for 25 steps, and then, with its top image climbing and looser limits for the others, to 0.04 eV/Å or for 80 steps. A band that passes a resting place is split there. A top image that hasn't settled is then moved on its own, by BFGS. A hop is given up if its ends relax to other places, if over 0.12 eV/Å is left on its top image, or if an atom jumps over 2.2 Å between images. In a larger cell BFGS relaxes each form and saddle to 0.01 eV/Å or for 110 steps, with a saddle kept from moving along its unstable mode, or along its band if none is found. It counts as lost there if its fastest atom's distance to one of its 4 nearest neighbours changes by over 0.3 Å. Any band still running 120 minutes into the search is stopped, and so is any relaxation at 180 minutes.", "Fixed settings of the denser bands in PET-MAD: up to 12 hops that still have no saddle, and may decide the easiest path or the barrier that was asked for, get such bands from two starts, and keep the lower. Those have 7 to 35 images between their ends, whatever number the run has set, and springs of 5 eV/Å². FIRE moves them whole for up to 250 steps, and only then do their top images climb, by BFGS. They are given up 220 minutes into the search, and in this potential the search's other two limits on time are 180 minutes longer than usual.", "Fixed settings of DFT's correction of a hop: it takes up to 10 quasi-Newton steps, which start from the potential's force constants and move no atom over 0.2 Å. They end once the next is predicted to change the energy by under 0.02 eV, or 0.06 after the last that is allowed, and that change is added. A saddle whose first forces reach 0.15 eV/Å (rms) is also tested by a step off it, if any step is left.", "The values leave out spin–orbit coupling."], "caution": "Some of these results are doubtful; see the notes after them.", "structure": {"cell": {"a": 9.525, "c": 3.103}, "sites": [["Ta", "1a", 0, 0, 0], ["Ta", "6j", 0.0866, 0.3626, 0], ["Ru", "6k", 0.1535, 0.6397, 0.5], ["B", "2c", "1/3", "2/3", 0], ["B", "6k", 0.0653, 0.8464, 0.5]], "relaxed_in": "r²SCAN", "starting_structure": "a calculated one from the Materials Project"}, "values": {"barrier_in_all_three_directions_eV": 2.1, "hops_calculated_in_DFT": [{"between": "form A and form A", "length_Å": 3.1, "direction": "along c", "saddle_above_the_lowest_form_eV": 2.1}], "energy_above_the_lowest_form_eV": {"form B": 0.0, "form A": 0.28}, "neighbours_of_the_moving_atom": {"at_the_limiting_saddle": "2 Ru at 1.84 Å and 2 Ta at 2.20 Å", "nearest_other_atom_there": "Ru at 2.79 Å", "nearest_Ru_there_had_they_not_moved": "1.53 Å"}, "by_the_learned_potential_alone": {"barrier_in_all_three_directions_without_size_correction_eV": null, "energies_along_the_limiting_hop_without_size_correction_eV": [0.0, 0.33, 1.27, 1.7, 1.47, 1.69, 1.26, 0.36, 0.0], "limiting_hop_bows_by_Å": 0.0}}, "ground_state": {"method": "r²SCAN", "program": "dft", "energy_above_hull_meV_per_atom": 0, "magnetic_order": "none"}, "notes_on_the_results": {"notes": ["As the potential relaxes it in this supercell, without DFT, the interstitial can rest in several forms. Form A is at (0.00, 0.50, 0.00), with 2 Ta at 2.08 Å and 4 Ru at 2.11 Å. Form B, which is 0.33 eV higher, is at (0.55, 0.21, 0.00), with 1 B at 1.72 Å and 2 Ru at 1.95 Å.", "The potential's figures are counted from its own lowest form, which it puts 0.33 eV below the one that is lowest in r²SCAN.", "The path also needs 1 other kind of hop, with a lower saddle, which this calculation left to the potential.", "The barrier isn't corrected for the strain between the defect and its periodic copies, which is often worth 0.1 eV. The potential's correction, from a cell of 189 atoms (13.3 Å), wasn't applied, since the potential misses r²SCAN's energy for a form or saddle here by over 0.2 eV. The potential's own barrier is about the same in both cells, at 1.70 and 1.66 eV.", "In the potential, and before any correction for the cell's size, the limiting hop has a resting place on the way, 0.23 eV below the saddle.", "On the potential's interstitial and saddle, r²SCAN found forces of 0.23 eV/Å (rms). Relaxing them in r²SCAN moved atoms by up to 0.65 Å. That took 6 steps for the interstitial and 2 steps for the saddle.", "Of 11 candidate hops, the potential has a finished band for 3. The search dropped 3 of the 11 beforehand, for lying over about 5 eV halfway or for sliding to another resting place. With no correction for the cell's size, it has the limiting hop's top at 1.70 eV. The lowest hop that this calculation left to the potential is one from form A to form A, in which 2 atoms move together, by 2.74 and 2.74 Å, with its top at 0.43 eV. Those with no finished band include one from form B to form B, in which 2 atoms move, by 1.15 and 1.15 Å, whose roughly relaxed middle lies at 0.39 eV.", "The easiest path, which crosses the crystal in the ab plane, takes 0.48 eV, by a calculation that rests partly on structures which only the potential relaxed.", "The potential's own barrier has no value, since the top of a hop that may decide the barrier changes from 0.43 to 0.15 eV between supercells of 63 and 189 atoms. Taken as they stand, its energies give 1.70 eV in this supercell."]}, "run_times": {"this_property": ["The learned potential PET-MAD, relaxations and nudged elastic bands for an interstitial's hops, then single points of the smaller cell in PET-OMat (64 atoms, at least 3 paths, minima and saddles relaxed again with 190 atoms): 43 min on 16 vCPUs (AMD EPYC).", "The learned potential PET-MAD, finite-difference Hessian to precondition DFT's steps, 3 runs (64 atoms): 61 to 68 s each on 4 vCPUs (AMD EPYC), summing to 3.2 min.", "r²SCAN single point, 13 runs (64 atoms, 5×5×5 k-mesh): 57 s to 2.5 min each on 16 vCPUs (AMD EPYC), summing to 20 min.", "Together these used 17 vCPU-hours."]}}